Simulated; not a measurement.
{"material": "amorphous SiO₂/largely crystalline HfO₂ with an oxide layer of 50% Rb and 50% Zr", "family": "dipole layers between amorphous silica and largely crystalline hafnia", "design": {"dopant": "Rb", "codopant": "Zr", "share": 50}, "added_cations_1e14_per_cm2": {"Rb": 3.63, "Zr": 3.63}, "method": "Learned potentials made this structure. NEP89 quenched the two films, and PET-MAD relaxed them, and then, with every mass set to 25 u, melted the middle of the stack at 5000 K, held it at 3200 K for 4.5 ps, cooled it to 1400 K in 9 ps and then to 100 K, and relaxed it. r²SCAN at 500 eV (PAW, Γ point, dipole correction) then relaxed it for up to 12 steps, towards 0.12 eV/Å. Atoms tagged 0 stayed where the potentials put them, and those tagged 2 moved as one body. The undoped stacks' and crystalline oxides' values were calculated beforehand in the DFT code, with the same PAW files. A threshold shift is the vacuum step of a blank, which is the same stack with a layer of HfO₂, less this stack's.", "check_against_measurements": "This method missed its check: for six elements, differences between mean shifts were 0.32 V off, where 0.25 was allowed and predicting no change gives 0.44. That supports a large change's direction, and not its size. The other quantities are unchecked. No measured shift was compared for Rb. No measured shift was compared for Zr.", "limits": "There is no silicon channel, gate metal or fixed charge, and the layer was put at the interface by hand. The potentials have no explicit long-range electrostatics. PET-MAD's energies favour large dipoles more than r²SCAN's do, so it probably exaggerates differences between layers. The slab's free faces can set its gap. The melt's height is fixed by an assumed volume for each oxide, which the added thickness mostly repeats.", "note": "This is one small glass. Its step scatters from glass to glass by 0.6 to 1.2 V, depending on the layer, so only the mean of many is a prediction. A state's shares are as the DFT code divides it among the atoms, and another division would give other shares.", "zero_of_the_shifts": "The blank only adds HfO₂ to HfO₂, which should shift nothing, yet its vacuum step lies 0.26 ± 0.05 V from that of the stack with no layer, for an unknown cause. So the zero of these shifts is unsure by about that much, and those from the blank were mostly more negative than the measured ones.", "threshold_shift_of_all_cells_V": {"mean": -1.13, "standard_error": 0.084, "cells": 127, "mean_from_the_stack_with_no_layer": -0.869}, "r2SCAN": {"vacuum_step_hafnia_less_silica_eV": -2.211, "slab_gap_eV": 2.97, "highest_filled_state_shares": {"O": 0.95, "Si": 0.03, "Hf": 0.0, "Zr": 0.01, "Rb": 0.0}, "lowest_empty_state_shares": {"O": 0.47, "Si": 0.0, "Hf": 0.53, "Zr": 0.0, "Rb": 0.0}, "threshold_shift_V": 0.212, "largest_force_left_eV_per_angstrom": 0.143, "dopants": {"Rb": {"effective_coordination_number": 7.63, "oxygen_bond_angstrom": 3.036, "share_of_its_oxygens_on_Si": 0.56, "share_of_its_oxygens_on_Hf": 0.36}, "Zr": {"effective_coordination_number": 4.37, "oxygen_bond_angstrom": 2.016, "share_of_its_oxygens_on_Si": 0.29, "share_of_its_oxygens_on_Hf": 0.59}}, "Si_O_Si_bridges": 46, "oxygens_on_one_Si": 5, "O_O_bonds": 0}, "HSE06_on_that_structure": {"vacuum_step_hafnia_less_silica_eV": -2.403, "slab_gap_eV": 3.985}, "structure_from_the_learned_potentials": {"cell_angstrom": [10.5, 10.5, 29.0], "elements": "O O O O Si O O Si O O O Si O O Si O O Si O O O O O O O O O O Si O Si O Si O O Si O Si O O O O Si O Si O O Si O O Si Si Si O O Si O O O O O Si Si O Si Si O Si Si Si O O O O O O O O O O O Hf Hf O Hf Hf O O O O O O O O O O O O O Hf O Hf O Hf O O O Hf O O O O Hf O O O O O Hf O Hf O Hf Hf Hf Hf Hf Hf Hf Hf O O O Hf Hf O O Hf O O O Hf O Hf Zr O O Zr O O O O O Rb O O Zr Zr Rb O Rb Rb", "tags": "101111010100111100110011010010011000100010010101010101110000000101001001112111112221212111222121222222121211122211112212112111112122122222221112111111111111111111", "positions_angstrom": [[0.971, 1.832, 9.769], [8.316, 8.392, 5.277], [4.858, 3.612, 11.512], [1.936, 0.727, 11.698], [1.66, 2.409, 11.257], [8.836, 4.783, 12.02], [6.318, 6.711, 5.098], [4.086, 3.541, 10.109], [1.421, 1.264, 5.352], [6.403, 0.72, 10.324], [6.534, 1.057, 5.777], [5.37, 5.598, 5.79], [4.248, 9.821, 10.117], [4.364, 4.865, 9.194], [8.899, 9.053, 11.316], [0.193, 3.024, 11.811], [9.181, 1.003, 5.419], [1.27, 0.757, 8.649], [8.221, 2.157, 11.662], [6.204, 1.205, 13.101], [0.269, 9.429, 5.553], [5.67, 9.144, 5.585], [9.043, 7.56, 12.001], [3.478, 7.38, 9.168], [2.613, 5.385, 7.393], [6.822, 6.42, 11.44], [7.86, 4.992, 7.955], [8.038, 2.604, 7.135], [5.73, 6.869, 12.593], [3.978, 0.631, 5.553], [2.709, 4.539, 6.009], [9.11, 6.189, 9.876], [3.728, 8.325, 10.489], [3.137, 3.019, 6.306], [5.168, 0.045, 7.851], [8.206, 8.943, 8.177], [1.343, 9.817, 9.38], [0.126, 0.5, 5.936], [1.202, 4.577, 5.417], [2.591, 0.856, 7.722], [2.484, 3.571, 10.367], [9.595, 8.329, 7.599], [6.825, 8.054, 5.86], [4.597, 7.592, 11.626], [2.78, 1.459, 6.222], [4.415, 2.069, 9.403], [8.992, 4.563, 5.615], [8.393, 6.209, 11.345], [10.44, 6.802, 5.625], [7.937, 10.059, 12.116], [10.389, 5.257, 6.098], [1.374, 9.875, 10.994], [3.793, 6.082, 8.234], [10.383, 9.644, 11.547], [9.272, 3.61, 9.68], [7.076, 0.961, 11.816], [3.939, 5.173, 5.121], [8.042, 10.459, 7.612], [7.034, 8.044, 7.489], [0.086, 0.824, 7.548], [4.993, 6.322, 7.191], [9.786, 8.22, 5.983], [7.77, 4.099, 6.605], [8.341, 8.938, 9.788], [9.235, 4.966, 8.824], [5.062, 0.576, 9.404], [6.305, 4.276, 5.947], [5.329, 0.082, 6.228], [9.216, 3.347, 11.267], [7.97, 1.132, 6.5], [10.423, 5.112, 7.732], [2.325, 8.584, 11.338], [4.398, 5.846, 19.062], [9.427, 3.318, 20.339], [5.735, 7.045, 23.847], [7.323, 6.636, 19.17], [3.798, 3.485, 20.254], [0.255, 8.866, 17.864], [7.157, 10.362, 19.656], [5.683, 8.464, 18.894], [8.498, 1.794, 22.085], [1.778, 8.791, 23.474], [4.364, 0.042, 22.374], [7.09, 3.964, 19.636], [9.611, 3.544, 22.374], [2.46, 5.598, 19.665], [5.776, 5.288, 21.891], [4.38, 7.432, 16.366], [6.284, 8.037, 13.606], [4.158, 2.432, 14.915], [8.177, 7.04, 23.9], [2.925, 0.041, 23.898], [3.249, 5.292, 22.086], [4.397, 0.234, 20.214], [0.484, 7.044, 23.846], [3.664, 3.033, 17.753], [5.735, 3.541, 23.849], [0.527, 8.79, 21.889], [2.926, 3.541, 23.902], [1.777, 5.291, 23.474], [8.176, 0.041, 23.898], [7.03, 8.79, 23.475], [7.32, 7.525, 16.404], [1.778, 1.789, 23.474], [9.211, 4.702, 17.597], [0.526, 5.292, 21.887], [9.691, 10.315, 20.341], [0.695, 8.861, 19.77], [1.4, 7.7, 15.21], [3.248, 1.793, 22.085], [8.5, 8.791, 22.085], [8.497, 5.292, 22.084], [5.857, 6.808, 17.563], [1.193, 3.114, 15.934], [8.933, 1.662, 18.517], [1.634, 0.237, 19.749], [8.176, 3.543, 23.901], [5.776, 1.783, 21.892], [5.48, 10.385, 18.269], [0.525, 1.783, 21.89], [8.853, 5.253, 19.445], [9.437, 7.355, 20.24], [7.028, 1.79, 23.476], [7.339, 8.443, 20.127], [0.609, 4.142, 17.516], [3.196, 1.59, 19.408], [0.006, 1.594, 19.731], [0.464, 9.244, 15.97], [4.363, 3.543, 22.378], [7.525, 1.983, 19.829], [2.926, 7.041, 23.899], [5.776, 8.789, 21.891], [5.934, 1.925, 18.594], [9.614, 0.042, 22.372], [7.028, 5.291, 23.476], [3.248, 8.792, 22.084], [0.485, 3.543, 23.843], [4.363, 7.043, 22.375], [5.736, 0.043, 23.847], [0.484, 0.042, 23.846], [2.106, 5.538, 17.503], [5.22, 3.981, 18.676], [3.631, 0.528, 17.69], [9.614, 7.042, 22.372], [2.802, 6.435, 15.813], [1.328, 2.549, 18.616], [2.12, 7.444, 19.974], [4.05, 3.796, 13.379], [2.454, 2.878, 12.698], [2.848, 5.161, 14.38], [0.53, 5.103, 19.362], [9.185, 9.542, 15.145], [6.249, 10.192, 16.404], [6.916, 2.573, 15.636], [5.225, 5.58, 13.376], [1.641, 0.271, 15.636], [7.241, 8.956, 15.162], [2.803, 1.936, 16.222], [10.252, 1.524, 13.968], [5.916, 4.878, 17.082], [1.218, 5.975, 12.266], [3.981, 10.214, 13.526]]}, "structure_after_r2SCAN": {"cell_angstrom": [10.5, 10.5, 29.0], "elements": "O O O O Si O O Si O O O Si O O Si O O Si O O O O O O O O O O Si O Si O Si O O Si O Si O O O O Si O Si O O Si O O Si Si Si O O Si O O O O O Si Si O Si Si O Si Si Si O O O O O O O O O O O Hf Hf O Hf Hf O O O O O O O O O O O O O Hf O Hf O Hf O O O Hf O O O O Hf O O O O O Hf O Hf O Hf Hf Hf Hf Hf Hf Hf Hf O O O Hf Hf O O Hf O O O Hf O Hf Zr O O Zr O O O O O Rb O O Zr Zr Rb O Rb Rb", "tags": "101111010100111100110011010010011000100010010101010101110000000101001001112111112221212111222121222222121211122211112212112111112122122222221112111111111111111111", "positions_angstrom": [[1.054, 1.847, 9.762], [8.316, 8.392, 5.277], [5.009, 3.511, 11.348], [1.777, 0.58, 11.701], [1.737, 2.299, 11.266], [8.961, 4.793, 12.036], [6.318, 6.711, 5.098], [4.068, 3.52, 10.068], [1.421, 1.264, 5.352], [6.378, 0.812, 10.253], [6.534, 1.057, 5.777], [5.37, 5.598, 5.79], [4.266, 9.793, 10.148], [4.34, 4.867, 9.191], [8.728, 9.052, 11.328], [0.305, 2.96, 11.898], [9.181, 1.003, 5.419], [1.27, 0.757, 8.649], [8.315, 2.166, 11.62], [6.085, 1.568, 12.906], [0.269, 9.429, 5.553], [5.67, 9.144, 5.585], [8.791, 7.572, 12.031], [3.451, 7.403, 9.107], [2.613, 5.385, 7.393], [6.779, 6.152, 11.352], [7.86, 4.992, 7.955], [8.038, 2.604, 7.135], [5.656, 6.598, 12.469], [3.978, 0.631, 5.553], [2.709, 4.539, 6.009], [9.102, 6.196, 9.876], [3.705, 8.285, 10.451], [3.137, 3.019, 6.306], [5.168, 0.045, 7.851], [8.206, 8.943, 8.177], [1.274, 9.799, 9.352], [0.126, 0.5, 5.936], [1.202, 4.577, 5.417], [2.591, 0.856, 7.722], [2.492, 3.602, 10.455], [9.595, 8.329, 7.599], [6.825, 8.054, 5.86], [4.57, 7.467, 11.542], [2.78, 1.459, 6.222], [4.282, 2.025, 9.36], [8.992, 4.563, 5.615], [8.372, 6.159, 11.333], [10.44, 6.802, 5.625], [7.804, 10.15, 12.103], [10.389, 5.257, 6.098], [1.268, 9.749, 10.962], [3.793, 6.082, 8.234], [10.266, 9.513, 11.502], [9.386, 3.632, 9.71], [7.048, 1.115, 11.717], [3.939, 5.173, 5.121], [8.042, 10.459, 7.612], [7.034, 8.044, 7.489], [0.086, 0.824, 7.548], [4.993, 6.322, 7.191], [9.786, 8.22, 5.983], [7.77, 4.099, 6.605], [8.223, 8.943, 9.791], [9.235, 4.966, 8.824], [5.014, 0.577, 9.382], [6.305, 4.276, 5.947], [5.329, 0.082, 6.228], [9.353, 3.356, 11.3], [7.97, 1.132, 6.5], [10.423, 5.112, 7.732], [2.281, 8.495, 11.278], [4.339, 5.07, 18.955], [9.338, 2.49, 20.184], [5.656, 6.225, 23.687], [7.266, 5.837, 19.071], [3.711, 2.677, 20.124], [0.342, 8.098, 17.655], [7.049, 9.593, 19.556], [5.661, 7.686, 18.758], [8.419, 0.974, 21.924], [1.699, 7.971, 23.313], [4.285, -0.778, 22.214], [7.021, 3.173, 19.472], [9.533, 2.724, 22.214], [2.379, 4.793, 19.502], [5.697, 4.468, 21.731], [4.385, 6.769, 16.341], [6.265, 7.705, 13.522], [4.21, 1.733, 14.858], [8.098, 6.22, 23.739], [2.847, -0.778, 23.738], [3.17, 4.472, 21.925], [4.292, -0.567, 20.052], [0.406, 6.224, 23.685], [3.539, 2.304, 17.655], [5.656, 2.721, 23.688], [0.449, 7.97, 21.728], [2.847, 2.721, 23.741], [1.698, 4.471, 23.313], [8.098, -0.779, 23.737], [6.951, 7.97, 23.314], [7.34, 6.706, 16.309], [1.699, 0.969, 23.313], [9.129, 3.897, 17.434], [0.447, 4.472, 21.727], [9.591, 9.473, 20.166], [0.622, 8.04, 19.59], [1.442, 6.956, 14.987], [3.17, 0.973, 21.924], [8.421, 7.971, 21.924], [8.418, 4.473, 21.923], [5.846, 6.019, 17.45], [1.124, 2.409, 15.748], [8.799, 0.836, 18.367], [1.534, -0.566, 19.601], [8.098, 2.723, 23.741], [5.697, 0.964, 21.731], [5.387, 9.603, 18.146], [0.446, 0.963, 21.729], [8.787, 4.434, 19.288], [9.406, 6.557, 20.069], [6.95, 0.97, 23.315], [7.293, 7.677, 19.983], [0.546, 3.378, 17.346], [3.082, 0.79, 19.234], [-0.105, 0.774, 19.546], [0.552, 8.524, 15.76], [4.284, 2.723, 22.217], [7.41, 1.187, 19.707], [2.847, 6.221, 23.738], [5.698, 7.969, 21.731], [5.828, 1.145, 18.473], [9.535, -0.778, 22.212], [6.95, 4.471, 23.315], [3.17, 7.972, 21.924], [0.407, 2.724, 23.683], [4.285, 6.224, 22.214], [5.657, -0.777, 23.687], [0.406, -0.778, 23.685], [2.02, 4.802, 17.389], [5.123, 3.203, 18.547], [3.574, -0.216, 17.524], [9.535, 6.222, 22.212], [2.838, 5.728, 15.75], [1.196, 1.712, 18.404], [2.026, 6.629, 19.843], [4.43, 3.232, 13.276], [2.767, 2.506, 12.576], [3.094, 4.348, 14.51], [0.445, 4.263, 19.229], [9.236, 8.836, 15.033], [6.31, 9.486, 16.345], [7.066, 1.838, 15.764], [5.071, 5.343, 13.241], [1.677, -0.425, 15.395], [7.31, 8.231, 15.17], [2.787, 1.266, 16.032], [10.23, 0.956, 13.772], [5.817, 4.094, 16.946], [1.602, 5.676, 12.236], [4.172, 9.9, 13.324]]}, "run_times": ["melt and quench of 2 cells with the learned potential PET-MAD, 64 runs (162 atoms): 2,123 to 4,220 s each on 4 vCPUs (AMD EPYC, Intel Xeon).", "r²SCAN relaxation, 127 runs (162 atoms): 100 to 1,238 s each on 16 vCPUs (AMD EPYC, Intel Xeon).", "HSE06 single point, 4 runs (162 atoms): 411 to 592 s each on 16 vCPUs (AMD EPYC)."]}